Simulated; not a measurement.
{"material": "amorphous Sr₀.₈In₀.₂O₀.₆₇N₀.₂₉ on 4H-SiC", "family": "amorphous insulators on GaN and silicon carbide", "design": {"channel": "4H-SiC", "host": "Sr", "guest": "In", "share": 0.2, "nitrogen": 0.3}, "what": "one periodic stack of amorphous Sr₀.₈In₀.₂O₀.₆₇N₀.₂₉ and 4H-SiC(0001), with two interfaces", "formula": "In10Sr41C120H24N18O41Si120", "method": "Quenched from the melt with the learned potential PET-MAD, and partly relaxed in r²SCAN with the channel's inner planes held. The barriers use this stack's line-up, HSE06 edges for the channel, and dielectric-dependent PBE0 edges for the vibrating glass. The channel is two mirrored halves, whose backs are capped with hydrogen and face each other across a gap.", "check_against_measurements": {"summary": "Barriers for holes were compared with 18 photoemission values from three groups, mostly of simple oxides on GaN. A change of insulator within one group's values was 0.63 eV off, against 1.03 eV for predicting no change, but among the metal oxides alone it was hardly better than predicting no change. Barriers for electrons failed the same check (1.6 eV off, no better than no change), and oxynitrides, the interface's own dipole and the other properties are unchecked.", "properties": {"barrier for holes": {"bar": "missed, with an error in a change of 0.63 eV, where 0.5 was allowed and predicting no change gives 1.03", "least_change_taken_as_resolved": "0.65 eV"}}, "failed": {"barrier for electrons": "an error in a change of 1.63 eV, against a bar of 0.50 and 1.60 for predicting no change"}}, "known_limit": "Against 12 measured cases on GaN and SiC, ten of this method's conduction edges were within about 0.8 eV, as often high as low. MgO's was about 3 eV too low, and that of an oxide of Al and Ti 1.5 eV too high. So a change in the barrier for electrons between insulators was no better than predicting none.", "caveats": ["By our own rule, a cell is partly crystallised if its cations' strongest Bragg peak is over half a perfect crystal's. Glassy ones have 0.15 to 0.4 of it, and some lie between.", "The hybrid's gaps of these glasses can miss those of real films by about 2 eV either way. Silica's is 9.9 eV against a measured 8.9 (Afanas'ev and Stesmans, 2000), and MgO's barriers on GaN are 2.3 eV for holes and 0.1 for electrons, against a measured 1.2 and 2.8 (Supardan and colleagues, 2019)."], "quench_ps": 13.8, "partly_crystallised": false, "strongest_bragg_peak_of_the_cations": 0.265, "barriers_ev": {"electrons": null, "holes": null}, "r2scan_gap_at_one_k_point_ev": 0.004, "largest_force_left_ev_angstrom": 0.338, "structure_from_learned_potential": {"lattice_angstrom": [[9.228, 5.328, 0.0], [-9.228, 5.328, 0.0], [0.0, 0.0, 53.007]], "sites_fractional": [["Si", 0.9686, 0.4779, 0.5171], ["Si", 0.162, 0.8262, 0.5211], ["Si", 0.0013, 0.0043, 0.518], ["Si", 0.1639, 0.3373, 0.5183], ["Si", 0.3412, 0.6735, 0.5203], ["Si", 0.3453, 0.1701, 0.5205], ["Si", 0.505, 0.5055, 0.521], ["Si", 0.6667, 0.8563, 0.5147], ["Si", 0.5208, 0.9988, 0.5162], ["Si", 0.694, 0.345, 0.5167], ["Si", 0.8333, 0.6749, 0.5165], ["Si", 0.8122, 0.1497, 0.5149], ["C", 0.1584, 0.656, 0.5083], ["C", 0.3395, 0.9971, 0.5086], ["C", 0.1734, 0.1704, 0.5072], ["C", 0.3358, 0.5016, 0.5069], ["C", 0.4956, 0.8307, 0.5023], ["C", 0.5115, 0.3395, 0.5079], ["C", 0.6651, 0.6771, 0.5068], ["C", 0.8408, 0.0027, 0.5027], ["C", 0.6648, 0.1721, 0.5025], ["C", 0.8335, 0.5133, 0.5021], ["C", 0.004, 0.8391, 0.5058], ["C", 0.991, 0.3236, 0.5053], ["Si", 0.1644, 0.664, 0.4713], ["Si", 0.3346, 0.9991, 0.4711], ["Si", 0.1683, 0.1674, 0.4708], ["Si", 0.3342, 0.5006, 0.4709], ["Si", 0.4983, 0.832, 0.4683], ["Si", 0.5022, 0.3346, 0.471], ["Si", 0.6654, 0.6683, 0.4703], ["Si", 0.8352, 0.0003, 0.4684], ["Si", 0.6658, 0.1677, 0.4683], ["Si", 0.8335, 0.5024, 0.4682], ["Si", 0.0012, 0.8343, 0.4702], ["Si", 0.9988, 0.3316, 0.4697], ["C", 0.1667, 0.5, 0.4577], ["C", 0.3333, 0.8333, 0.4577], ["C", 0.1667, 1.0, 0.4577], ["C", 0.3333, 0.3333, 0.4577], ["C", 0.5, 0.6667, 0.4577], ["C", 0.5, 0.1667, 0.4577], ["C", 0.6667, 0.5, 0.4577], ["C", 0.8333, 0.8333, 0.4577], ["C", 0.6667, 1.0, 0.4577], ["C", 0.8333, 0.3333, 0.4577], ["C", 0.0, 0.6667, 0.4577], ["C", 0.0, 0.1667, 0.4577], ["Si", 0.1667, 0.5, 0.422], ["Si", 0.3333, 0.8333, 0.422], ["Si", 0.1667, 1.0, 0.422], ["Si", 0.3333, 0.3333, 0.422], ["Si", 0.5, 0.6667, 0.422], ["Si", 0.5, 0.1667, 0.422], ["Si", 0.6667, 0.5, 0.422], ["Si", 0.8333, 0.8333, 0.422], ["Si", 0.6667, 1.0, 0.422], ["Si", 0.8333, 0.3333, 0.422], ["Si", 0.0, 0.6667, 0.422], ["Si", 0.0, 0.1667, 0.422], ["C", 0.1667, 0.6667, 0.4101], ["C", 0.3333, 0.0, 0.4101], ["C", 0.1667, 0.1667, 0.4101], ["C", 0.3333, 0.5, 0.4101], ["C", 0.5, 0.8333, 0.4101], ["C", 0.5, 0.3333, 0.4101], ["C", 0.6667, 0.6667, 0.4101], ["C", 0.8333, 0.0, 0.4101], ["C", 0.6667, 0.1667, 0.4101], ["C", 0.8333, 0.5, 0.4101], ["C", 0.0, 0.8333, 0.4101], ["C", 0.0, 0.3333, 0.4101], ["Si", 0.1667, 0.6667, 0.3745], ["Si", 0.3333, 0.0, 0.3745], ["Si", 0.1667, 0.1667, 0.3745], ["Si", 0.3333, 0.5, 0.3745], ["Si", 0.5, 0.8333, 0.3745], ["Si", 0.5, 0.3333, 0.3745], ["Si", 0.6667, 0.6667, 0.3745], ["Si", 0.8333, 0.0, 0.3745], ["Si", 0.6667, 0.1667, 0.3745], ["Si", 0.8333, 0.5, 0.3745], ["Si", 0.0, 0.8333, 0.3745], ["Si", 0.0, 0.3333, 0.3745], ["C", 1.0, 0.5, 0.3627], ["C", 0.1667, 0.8333, 0.3627], ["C", 0.0, 0.0, 0.3627], ["C", 0.1667, 0.3333, 0.3627], ["C", 0.3333, 0.6667, 0.3627], ["C", 0.3333, 0.1667, 0.3627], ["C", 0.5, 0.5, 0.3627], ["C", 0.6667, 0.8333, 0.3627], ["C", 0.5, 1.0, 0.3627], ["C", 0.6667, 0.3333, 0.3627], ["C", 0.8333, 0.6667, 0.3627], ["C", 0.8333, 0.1667, 0.3627], ["Si", 1.0, 0.5, 0.327], ["Si", 0.1667, 0.8333, 0.327], ["Si", 0.0, 0.0, 0.327], ["Si", 0.1667, 0.3333, 0.327], ["Si", 0.3333, 0.6667, 0.327], ["Si", 0.3333, 0.1667, 0.327], ["Si", 0.5, 0.5, 0.327], ["Si", 0.6667, 0.8333, 0.327], ["Si", 0.5, 1.0, 0.327], ["Si", 0.6667, 0.3333, 0.327], ["Si", 0.8333, 0.6667, 0.327], ["Si", 0.8333, 0.1667, 0.327], ["C", 0.1667, 0.6667, 0.3151], ["C", 0.3333, 0.0, 0.3151], ["C", 0.1667, 0.1667, 0.3151], ["C", 0.3333, 0.5, 0.3151], ["C", 0.5, 0.8333, 0.3151], ["C", 0.5, 0.3333, 0.3151], ["C", 0.6667, 0.6667, 0.3151], ["C", 0.8333, 0.0, 0.3151], ["C", 0.6667, 0.1667, 0.3151], ["C", 0.8333, 0.5, 0.3151], ["C", 0.0, 0.8333, 0.3151], ["C", 0.0, 0.3333, 0.3151], ["H", 0.1667, 0.6667, 0.2949], ["H", 0.3333, 0.0, 0.2949], ["H", 0.1667, 0.1667, 0.2949], ["H", 0.3333, 0.5, 0.2949], ["H", 0.5, 0.8333, 0.2949], ["H", 0.5, 0.3333, 0.2949], ["H", 0.6667, 0.6667, 0.2949], ["H", 0.8333, 0.0, 0.2949], ["H", 0.6667, 0.1667, 0.2949], ["H", 0.8333, 0.5, 0.2949], ["H", 0.0, 0.8333, 0.2949], ["H", 0.0, 0.3333, 0.2949], ["Si", 0.011, 0.501, 0.9991], ["Si", 0.1755, 0.8358, 0.9983], ["Si", 0.0115, 0.0098, 0.9996], ["Si", 0.1653, 0.3318, 0.0062], ["Si", 0.3338, 0.6691, 0.0105], ["Si", 0.3222, 0.1669, 0.9993], ["Si", 0.4892, 0.5004, 0.9984], ["Si", 0.6714, 0.8314, 0.9976], ["Si", 0.5052, 0.0062, 0.9978], ["Si", 0.6626, 0.3423, 0.9958], ["Si", 0.8416, 0.67, 0.9985], ["Si", 0.8371, 0.1718, 0.9975], ["C", 0.1674, 0.6699, 0.0131], ["C", 0.3374, 0.004, 0.0106], ["C", 0.1671, 0.1681, 0.0149], ["C", 0.3314, 0.5009, 0.0142], ["C", 0.5046, 0.8362, 0.0109], ["C", 0.4931, 0.3348, 0.0103], ["C", 0.6669, 0.6642, 0.0101], ["C", 0.836, 0.0015, 0.0096], ["C", 0.6693, 0.1722, 0.0097], ["C", 0.8393, 0.5017, 0.0101], ["C", 0.0075, 0.838, 0.0108], ["C", 0.9984, 0.3327, 0.0128], ["Si", 0.1649, 0.6673, 0.0487], ["Si", 0.3345, 0.0018, 0.0467], ["Si", 0.1667, 0.1661, 0.0492], ["Si", 0.3334, 0.499, 0.0495], ["Si", 0.5023, 0.8355, 0.048], ["Si", 0.4993, 0.3335, 0.0465], ["Si", 0.6674, 0.6659, 0.0465], ["Si", 0.834, 1.0, 0.0465], ["Si", 0.667, 0.1685, 0.0461], ["Si", 0.8337, 0.4996, 0.0463], ["Si", 0.0014, 0.8343, 0.0468], ["Si", 0.9982, 0.3324, 0.0481], ["C", 0.1667, 0.5, 0.0593], ["C", 0.3333, 0.8333, 0.0593], ["C", 0.1667, 1.0, 0.0593], ["C", 0.3333, 0.3333, 0.0593], ["C", 0.5, 0.6667, 0.0593], ["C", 0.5, 0.1667, 0.0593], ["C", 0.6667, 0.5, 0.0593], ["C", 0.8333, 0.8333, 0.0593], ["C", 0.6667, 1.0, 0.0593], ["C", 0.8333, 0.3333, 0.0593], ["C", 0.0, 0.6667, 0.0593], ["C", 0.0, 0.1667, 0.0593], ["Si", 0.1667, 0.5, 0.095], ["Si", 0.3333, 0.8333, 0.095], ["Si", 0.1667, 1.0, 0.095], ["Si", 0.3333, 0.3333, 0.095], ["Si", 0.5, 0.6667, 0.095], ["Si", 0.5, 0.1667, 0.095], ["Si", 0.6667, 0.5, 0.095], ["Si", 0.8333, 0.8333, 0.095], ["Si", 0.6667, 1.0, 0.095], ["Si", 0.8333, 0.3333, 0.095], ["Si", 0.0, 0.6667, 0.095], ["Si", 0.0, 0.1667, 0.095], ["C", 0.1667, 0.6667, 0.1069], ["C", 0.3333, 0.0, 0.1069], ["C", 0.1667, 0.1667, 0.1069], ["C", 0.3333, 0.5, 0.1069], ["C", 0.5, 0.8333, 0.1069], ["C", 0.5, 0.3333, 0.1069], ["C", 0.6667, 0.6667, 0.1069], ["C", 0.8333, 0.0, 0.1069], ["C", 0.6667, 0.1667, 0.1069], ["C", 0.8333, 0.5, 0.1069], ["C", 0.0, 0.8333, 0.1069], ["C", 0.0, 0.3333, 0.1069], ["Si", 0.1667, 0.6667, 0.1425], ["Si", 0.3333, 0.0, 0.1425], ["Si", 0.1667, 0.1667, 0.1425], ["Si", 0.3333, 0.5, 0.1425], ["Si", 0.5, 0.8333, 0.1425], ["Si", 0.5, 0.3333, 0.1425], ["Si", 0.6667, 0.6667, 0.1425], ["Si", 0.8333, 0.0, 0.1425], ["Si", 0.6667, 0.1667, 0.1425], ["Si", 0.8333, 0.5, 0.1425], ["Si", 0.0, 0.8333, 0.1425], ["Si", 0.0, 0.3333, 0.1425], ["C", 1.0, 0.5, 0.1543], ["C", 0.1667, 0.8333, 0.1543], ["C", 0.0, 0.0, 0.1543], ["C", 0.1667, 0.3333, 0.1543], ["C", 0.3333, 0.6667, 0.1543], ["C", 0.3333, 0.1667, 0.1543], ["C", 0.5, 0.5, 0.1543], ["C", 0.6667, 0.8333, 0.1543], ["C", 0.5, 1.0, 0.1543], ["C", 0.6667, 0.3333, 0.1543], ["C", 0.8333, 0.6667, 0.1543], ["C", 0.8333, 0.1667, 0.1543], ["Si", 1.0, 0.5, 0.19], ["Si", 0.1667, 0.8333, 0.19], ["Si", 0.0, 0.0, 0.19], ["Si", 0.1667, 0.3333, 0.19], ["Si", 0.3333, 0.6667, 0.19], ["Si", 0.3333, 0.1667, 0.19], ["Si", 0.5, 0.5, 0.19], ["Si", 0.6667, 0.8333, 0.19], ["Si", 0.5, 1.0, 0.19], ["Si", 0.6667, 0.3333, 0.19], ["Si", 0.8333, 0.6667, 0.19], ["Si", 0.8333, 0.1667, 0.19], ["C", 0.1667, 0.6667, 0.2019], ["C", 0.3333, 0.0, 0.2019], ["C", 0.1667, 0.1667, 0.2019], ["C", 0.3333, 0.5, 0.2019], ["C", 0.5, 0.8333, 0.2019], ["C", 0.5, 0.3333, 0.2019], ["C", 0.6667, 0.6667, 0.2019], ["C", 0.8333, 0.0, 0.2019], ["C", 0.6667, 0.1667, 0.2019], ["C", 0.8333, 0.5, 0.2019], ["C", 0.0, 0.8333, 0.2019], ["C", 0.0, 0.3333, 0.2019], ["H", 0.1667, 0.6667, 0.2221], ["H", 0.3333, 0.0, 0.2221], ["H", 0.1667, 0.1667, 0.2221], ["H", 0.3333, 0.5, 0.2221], ["H", 0.5, 0.8333, 0.2221], ["H", 0.5, 0.3333, 0.2221], ["H", 0.6667, 0.6667, 0.2221], ["H", 0.8333, 0.0, 0.2221], ["H", 0.6667, 0.1667, 0.2221], ["H", 0.8333, 0.5, 0.2221], ["H", 0.0, 0.8333, 0.2221], ["H", 0.0, 0.3333, 0.2221], ["O", 0.9474, 0.536, 0.6724], ["O", 0.9022, 0.8417, 0.8533], ["N", 0.9687, 0.1842, 0.8281], ["Sr", 0.4353, 0.0869, 0.6986], ["O", 0.587, 0.2158, 0.6625], ["O", 0.8226, 0.6659, 0.5468], ["O", 0.0484, 0.6987, 0.7547], ["N", 0.2393, 0.1338, 0.9678], ["N", 0.8733, 0.7313, 0.6038], ["O", 0.6586, 0.2667, 0.8519], ["Sr", 0.0449, 0.4683, 0.7582], ["Sr", 0.3634, 0.1873, 0.6428], ["O", 0.1697, 0.2136, 0.7576], ["O", 0.8142, 0.0182, 0.6026], ["Sr", 0.7155, 0.7809, 0.8851], ["Sr", 0.5299, 0.0307, 0.8751], ["In", 0.0841, 0.8439, 0.6246], ["Sr", 0.3142, 0.3369, 0.5779], ["Sr", 0.8848, 0.0868, 0.7477], ["Sr", 0.7718, 0.8275, 0.6336], ["O", 0.4894, 0.4322, 0.6269], ["O", 0.6639, 0.1858, 0.9129], ["In", 0.388, 0.2632, 0.7716], ["N", 0.5178, 0.5026, 0.7693], ["Sr", 0.1495, 0.5876, 0.5709], ["Sr", 0.6229, 0.8269, 0.6987], ["O", 0.8481, 0.0414, 0.8932], ["O", 0.5904, 0.9423, 0.8365], ["N", 0.2254, 0.5568, 0.7978], ["Sr", 0.8319, 0.292, 0.6898], ["O", 0.8619, 0.1894, 0.967], ["N", 0.4076, 0.1136, 0.7481], ["Sr", 0.6931, 0.1219, 0.6283], ["O", 0.857, 0.6869, 0.9086], ["O", 0.3919, 0.6659, 0.7271], ["Sr", 0.6098, 0.8208, 0.5747], ["O", 0.912, 0.9433, 0.7145], ["O", 0.5029, 0.7322, 0.9146], ["N", 0.8088, 0.2656, 0.7713], ["Sr", 0.8711, 0.2877, 0.8816], ["O", 0.5064, 0.9122, 0.6067], ["In", 0.3832, 0.4905, 0.802], ["O", 0.5132, 0.6025, 0.835], ["Sr", 0.7282, 0.4724, 0.644], ["O", 0.9144, 0.1989, 0.656], ["Sr", 0.8634, 0.4232, 0.9401], ["Sr", 0.4735, 0.1593, 0.942], ["Sr", 0.3583, 0.9784, 0.5764], ["O", 0.3285, 0.3257, 0.6808], ["N", 0.6732, 0.0064, 0.5382], ["Sr", 0.117, 0.3073, 0.9489], ["Sr", 0.1077, 0.9598, 0.7428], ["O", 0.2792, 0.8214, 0.8731], ["In", 0.4599, 0.5244, 0.66], ["Sr", 0.0457, 0.134, 0.6197], ["O", 0.5085, 0.991, 0.9671], ["Sr", 0.0367, 0.8476, 0.9407], ["O", 0.6425, 0.0656, 0.7171], ["O", 0.0626, 0.3682, 0.7158], ["O", 0.4412, 0.5122, 0.9694], ["N", 0.145, 0.8136, 0.5528], ["N", 0.3155, 0.2595, 0.8104], ["Sr", 0.7478, 0.8537, 0.8206], ["In", 0.5414, 0.7111, 0.7589], ["Sr", 0.3928, 0.7322, 0.9543], ["Sr", 0.7218, 0.4776, 0.577], ["Sr", 0.0112, 0.7064, 0.8697], ["O", 0.3592, 0.1746, 0.5509], ["O", 0.5152, 0.504, 0.5517], ["O", 0.1456, 0.3476, 0.5485], ["Sr", 0.3026, 0.4046, 0.7243], ["Sr", 0.5159, 0.3717, 0.8429], ["In", 0.3607, 0.7604, 0.6309], ["O", 0.7888, 0.354, 0.6093], ["In", 0.0799, 0.4077, 0.8239], ["O", 0.2219, 0.8579, 0.7076], ["In", 0.6262, 0.1731, 0.7508], ["N", 0.0469, 0.956, 0.6546], ["O", 0.6858, 0.6567, 0.6714], ["Sr", 0.1912, 0.6266, 0.692], ["N", 0.3809, 0.7161, 0.5508], ["Sr", 0.9515, 0.7625, 0.688], ["O", 0.8582, 0.6842, 0.968], ["O", 0.2325, 0.0651, 0.6054], ["In", 0.0851, 0.1216, 0.7988], ["Sr", 0.8352, 0.667, 0.772], ["O", 0.0569, 0.501, 0.9699], ["O", 0.1176, 0.3608, 0.6003], ["Sr", 0.2629, 0.5974, 0.8902], ["Sr", 0.0345, 0.0828, 0.8648], ["O", 0.9712, 0.0012, 0.5486], ["Sr", 0.309, 0.8239, 0.7472], ["N", 0.9293, 0.9245, 0.7822], ["N", 0.8294, 0.3751, 0.542], ["Sr", 0.7185, 0.0161, 0.9343], ["O", 0.6586, 0.8231, 0.967], ["N", 0.1683, 0.7098, 0.6145], ["O", 0.0657, 0.4199, 0.9139], ["N", 0.646, 0.3599, 0.9648], ["Sr", 0.7217, 0.1711, 0.8162], ["Sr", 0.9058, 0.2118, 0.5708], ["Sr", 0.6483, 0.5994, 0.9433], ["Sr", 0.3549, 0.7491, 0.8322], ["O", 0.1943, 0.8221, 0.9683], ["O", 0.0729, 0.5143, 0.8563], ["Sr", 0.0552, 0.1433, 0.6835], ["In", 0.98, 0.8341, 0.5697], ["N", 0.0873, 0.0602, 0.9686], ["Sr", 0.0191, 0.45, 0.6309], ["N", 0.4214, 0.7012, 0.664]]}, "structure_after_r2scan": {"lattice_angstrom": [[9.228, 5.328, 0.0], [-9.228, 5.328, 0.0], [0.0, 0.0, 53.007]], "sites_fractional": [["Si", 0.9677, 0.4766, 0.5169], ["Si", 0.1615, 0.8251, 0.5206], ["Si", 0.0, 0.0023, 0.5177], ["Si", 0.1627, 0.3348, 0.5184], ["Si", 0.3374, 0.6715, 0.5191], ["Si", 0.3427, 0.1675, 0.5209], ["Si", 0.5019, 0.5038, 0.5211], ["Si", 0.6658, 0.8543, 0.5143], ["Si", 0.5193, 0.9976, 0.5158], ["Si", 0.693, 0.3432, 0.5169], ["Si", 0.8308, 0.6712, 0.5163], ["Si", 0.8124, 0.1482, 0.514], ["C", 0.1566, 0.6552, 0.5078], ["C", 0.3374, 0.9956, 0.5088], ["C", 0.1722, 0.1687, 0.5074], ["C", 0.3336, 0.499, 0.5069], ["C", 0.4929, 0.8282, 0.5022], ["C", 0.5091, 0.3371, 0.5086], ["C", 0.6626, 0.6741, 0.507], ["C", 0.8398, 0.0007, 0.5025], ["C", 0.6637, 0.1708, 0.5026], ["C", 0.8317, 0.5111, 0.502], ["C", 0.0016, 0.8363, 0.5059], ["C", 0.991, 0.3228, 0.5054], ["Si", 0.1642, 0.6636, 0.4708], ["Si", 0.3346, 0.999, 0.471], ["Si", 0.1682, 0.1671, 0.4708], ["Si", 0.3339, 0.5003, 0.4706], ["Si", 0.498, 0.8317, 0.4682], ["Si", 0.5022, 0.3344, 0.4711], ["Si", 0.6651, 0.6682, 0.4702], ["Si", 0.8353, 0.0002, 0.4682], ["Si", 0.6656, 0.1678, 0.4682], ["Si", 0.8334, 0.5023, 0.4682], ["Si", 0.0011, 0.834, 0.4701], ["Si", 0.9986, 0.3312, 0.4696], ["C", 0.1667, 0.5, 0.4577], ["C", 0.3333, 0.8333, 0.4577], ["C", 0.1667, 1.0, 0.4577], ["C", 0.3333, 0.3333, 0.4577], ["C", 0.5, 0.6667, 0.4577], ["C", 0.5, 0.1667, 0.4577], ["C", 0.6667, 0.5, 0.4577], ["C", 0.8333, 0.8333, 0.4577], ["C", 0.6667, 1.0, 0.4577], ["C", 0.8333, 0.3333, 0.4577], ["C", 0.0, 0.6667, 0.4577], ["C", 0.0, 0.1667, 0.4577], ["Si", 0.1667, 0.5, 0.422], ["Si", 0.3333, 0.8333, 0.422], ["Si", 0.1667, 1.0, 0.422], ["Si", 0.3333, 0.3333, 0.422], ["Si", 0.5, 0.6667, 0.422], ["Si", 0.5, 0.1667, 0.422], ["Si", 0.6667, 0.5, 0.422], ["Si", 0.8333, 0.8333, 0.422], ["Si", 0.6667, 1.0, 0.422], ["Si", 0.8333, 0.3333, 0.422], ["Si", 0.0, 0.6667, 0.422], ["Si", 0.0, 0.1667, 0.422], ["C", 0.1667, 0.6667, 0.4101], ["C", 0.3333, 0.0, 0.4101], ["C", 0.1667, 0.1667, 0.4101], ["C", 0.3333, 0.5, 0.4101], ["C", 0.5, 0.8333, 0.4101], ["C", 0.5, 0.3333, 0.4101], ["C", 0.6667, 0.6667, 0.4101], ["C", 0.8333, 0.0, 0.4101], ["C", 0.6667, 0.1667, 0.4101], ["C", 0.8333, 0.5, 0.4101], ["C", 0.0, 0.8333, 0.4101], ["C", 0.0, 0.3333, 0.4101], ["Si", 0.1667, 0.6667, 0.3745], ["Si", 0.3333, 0.0, 0.3745], ["Si", 0.1667, 0.1667, 0.3745], ["Si", 0.3333, 0.5, 0.3745], ["Si", 0.5, 0.8333, 0.3745], ["Si", 0.5, 0.3333, 0.3745], ["Si", 0.6667, 0.6667, 0.3745], ["Si", 0.8333, 0.0, 0.3745], ["Si", 0.6667, 0.1667, 0.3745], ["Si", 0.8333, 0.5, 0.3745], ["Si", 0.0, 0.8333, 0.3745], ["Si", 0.0, 0.3333, 0.3745], ["C", 1.0, 0.5, 0.3627], ["C", 0.1667, 0.8333, 0.3627], ["C", 0.0, 0.0, 0.3627], ["C", 0.1667, 0.3333, 0.3627], ["C", 0.3333, 0.6667, 0.3627], ["C", 0.3333, 0.1667, 0.3627], ["C", 0.5, 0.5, 0.3627], ["C", 0.6667, 0.8333, 0.3627], ["C", 0.5, 1.0, 0.3627], ["C", 0.6667, 0.3333, 0.3627], ["C", 0.8333, 0.6667, 0.3627], ["C", 0.8333, 0.1667, 0.3627], ["Si", 1.0, 0.5, 0.327], ["Si", 0.1667, 0.8333, 0.327], ["Si", 0.0, 0.0, 0.327], ["Si", 0.1667, 0.3333, 0.327], ["Si", 0.3333, 0.6667, 0.327], ["Si", 0.3333, 0.1667, 0.327], ["Si", 0.5, 0.5, 0.327], ["Si", 0.6667, 0.8333, 0.327], ["Si", 0.5, 1.0, 0.327], ["Si", 0.6667, 0.3333, 0.327], ["Si", 0.8333, 0.6667, 0.327], ["Si", 0.8333, 0.1667, 0.327], ["C", 0.1667, 0.6667, 0.3151], ["C", 0.3333, 0.0, 0.3151], ["C", 0.1667, 0.1667, 0.3151], ["C", 0.3333, 0.5, 0.3151], ["C", 0.5, 0.8333, 0.3151], ["C", 0.5, 0.3333, 0.3151], ["C", 0.6667, 0.6667, 0.3151], ["C", 0.8333, 0.0, 0.3151], ["C", 0.6667, 0.1667, 0.3151], ["C", 0.8333, 0.5, 0.3151], ["C", 0.0, 0.8333, 0.3151], ["C", 0.0, 0.3333, 0.3151], ["H", 0.1667, 0.6667, 0.2949], ["H", 0.3333, 0.0, 0.2949], ["H", 0.1667, 0.1667, 0.2949], ["H", 0.3333, 0.5, 0.2949], ["H", 0.5, 0.8333, 0.2949], ["H", 0.5, 0.3333, 0.2949], ["H", 0.6667, 0.6667, 0.2949], ["H", 0.8333, 0.0, 0.2949], ["H", 0.6667, 0.1667, 0.2949], ["H", 0.8333, 0.5, 0.2949], ["H", 0.0, 0.8333, 0.2949], ["H", 0.0, 0.3333, 0.2949], ["Si", 0.0105, 0.5005, 0.9988], ["Si", 0.1737, 0.8354, 0.9981], ["Si", 0.0086, 0.0058, 0.9989], ["Si", 0.1657, 0.3305, 0.0094], ["Si", 0.3317, 0.6678, 0.0098], ["Si", 0.3196, 0.1667, 0.9985], ["Si", 0.4889, 0.4991, 0.9986], ["Si", 0.6687, 0.8284, 0.9974], ["Si", 0.5026, 0.0033, 0.998], ["Si", 0.6596, 0.3385, 0.9959], ["Si", 0.8402, 0.6681, 0.9989], ["Si", 0.8335, 0.1677, 0.9978], ["C", 0.1661, 0.6687, 0.013], ["C", 0.3357, 0.0038, 0.0104], ["C", 0.1635, 0.1646, 0.0148], ["C", 0.3306, 0.5002, 0.0144], ["C", 0.5027, 0.834, 0.0111], ["C", 0.4912, 0.3334, 0.0104], ["C", 0.6658, 0.6627, 0.0104], ["C", 0.8336, 0.9988, 0.0095], ["C", 0.6675, 0.1699, 0.0099], ["C", 0.8376, 0.4991, 0.01], ["C", 0.0055, 0.8361, 0.011], ["C", 0.9985, 0.331, 0.0124], ["Si", 0.1648, 0.6675, 0.0485], ["Si", 0.3344, 0.002, 0.0464], ["Si", 0.1658, 0.1649, 0.0492], ["Si", 0.3338, 0.4994, 0.0499], ["Si", 0.5017, 0.835, 0.0479], ["Si", 0.499, 0.333, 0.0463], ["Si", 0.6673, 0.6654, 0.0464], ["Si", 0.8333, 0.9988, 0.0462], ["Si", 0.6663, 0.1677, 0.046], ["Si", 0.8337, 0.4992, 0.0461], ["Si", 0.001, 0.8341, 0.0467], ["Si", 0.9977, 0.3319, 0.0483], ["C", 0.1667, 0.5, 0.0593], ["C", 0.3333, 0.8333, 0.0593], ["C", 0.1667, 1.0, 0.0593], ["C", 0.3333, 0.3333, 0.0593], ["C", 0.5, 0.6667, 0.0593], ["C", 0.5, 0.1667, 0.0593], ["C", 0.6667, 0.5, 0.0593], ["C", 0.8333, 0.8333, 0.0593], ["C", 0.6667, 1.0, 0.0593], ["C", 0.8333, 0.3333, 0.0593], ["C", 0.0, 0.6667, 0.0593], ["C", 0.0, 0.1667, 0.0593], ["Si", 0.1667, 0.5, 0.095], ["Si", 0.3333, 0.8333, 0.095], ["Si", 0.1667, 1.0, 0.095], ["Si", 0.3333, 0.3333, 0.095], ["Si", 0.5, 0.6667, 0.095], ["Si", 0.5, 0.1667, 0.095], ["Si", 0.6667, 0.5, 0.095], ["Si", 0.8333, 0.8333, 0.095], ["Si", 0.6667, 1.0, 0.095], ["Si", 0.8333, 0.3333, 0.095], ["Si", 0.0, 0.6667, 0.095], ["Si", 0.0, 0.1667, 0.095], ["C", 0.1667, 0.6667, 0.1069], ["C", 0.3333, 0.0, 0.1069], ["C", 0.1667, 0.1667, 0.1069], ["C", 0.3333, 0.5, 0.1069], ["C", 0.5, 0.8333, 0.1069], ["C", 0.5, 0.3333, 0.1069], ["C", 0.6667, 0.6667, 0.1069], ["C", 0.8333, 0.0, 0.1069], ["C", 0.6667, 0.1667, 0.1069], ["C", 0.8333, 0.5, 0.1069], ["C", 0.0, 0.8333, 0.1069], ["C", 0.0, 0.3333, 0.1069], ["Si", 0.1667, 0.6667, 0.1425], ["Si", 0.3333, 0.0, 0.1425], ["Si", 0.1667, 0.1667, 0.1425], ["Si", 0.3333, 0.5, 0.1425], ["Si", 0.5, 0.8333, 0.1425], ["Si", 0.5, 0.3333, 0.1425], ["Si", 0.6667, 0.6667, 0.1425], ["Si", 0.8333, 0.0, 0.1425], ["Si", 0.6667, 0.1667, 0.1425], ["Si", 0.8333, 0.5, 0.1425], ["Si", 0.0, 0.8333, 0.1425], ["Si", 0.0, 0.3333, 0.1425], ["C", 1.0, 0.5, 0.1543], ["C", 0.1667, 0.8333, 0.1543], ["C", 0.0, 0.0, 0.1543], ["C", 0.1667, 0.3333, 0.1543], ["C", 0.3333, 0.6667, 0.1543], ["C", 0.3333, 0.1667, 0.1543], ["C", 0.5, 0.5, 0.1543], ["C", 0.6667, 0.8333, 0.1543], ["C", 0.5, 1.0, 0.1543], ["C", 0.6667, 0.3333, 0.1543], ["C", 0.8333, 0.6667, 0.1543], ["C", 0.8333, 0.1667, 0.1543], ["Si", 1.0, 0.5, 0.19], ["Si", 0.1667, 0.8333, 0.19], ["Si", 0.0, 0.0, 0.19], ["Si", 0.1667, 0.3333, 0.19], ["Si", 0.3333, 0.6667, 0.19], ["Si", 0.3333, 0.1667, 0.19], ["Si", 0.5, 0.5, 0.19], ["Si", 0.6667, 0.8333, 0.19], ["Si", 0.5, 1.0, 0.19], ["Si", 0.6667, 0.3333, 0.19], ["Si", 0.8333, 0.6667, 0.19], ["Si", 0.8333, 0.1667, 0.19], ["C", 0.1667, 0.6667, 0.2019], ["C", 0.3333, 0.0, 0.2019], ["C", 0.1667, 0.1667, 0.2019], ["C", 0.3333, 0.5, 0.2019], ["C", 0.5, 0.8333, 0.2019], ["C", 0.5, 0.3333, 0.2019], ["C", 0.6667, 0.6667, 0.2019], ["C", 0.8333, 0.0, 0.2019], ["C", 0.6667, 0.1667, 0.2019], ["C", 0.8333, 0.5, 0.2019], ["C", 0.0, 0.8333, 0.2019], ["C", 0.0, 0.3333, 0.2019], ["H", 0.1667, 0.6667, 0.2221], ["H", 0.3333, 0.0, 0.2221], ["H", 0.1667, 0.1667, 0.2221], ["H", 0.3333, 0.5, 0.2221], ["H", 0.5, 0.8333, 0.2221], ["H", 0.5, 0.3333, 0.2221], ["H", 0.6667, 0.6667, 0.2221], ["H", 0.8333, 0.0, 0.2221], ["H", 0.6667, 0.1667, 0.2221], ["H", 0.8333, 0.5, 0.2221], ["H", 0.0, 0.8333, 0.2221], ["H", 0.0, 0.3333, 0.2221], ["O", 0.8965, 0.4776, 0.6732], ["O", 0.8647, 0.7962, 0.855], ["N", 0.9381, 0.1327, 0.8275], ["Sr", 0.3873, 0.9744, 0.6977], ["O", 0.5318, 0.1554, 0.6652], ["O", 0.8187, 0.6608, 0.5468], ["O", 0.9907, 0.6147, 0.7602], ["N", 0.2426, 0.1494, 0.9677], ["N", 0.8531, 0.728, 0.6022], ["O", 0.6248, 0.1842, 0.8522], ["Sr", 0.9923, 0.3875, 0.7611], ["Sr", 0.3137, 0.1474, 0.6466], ["O", 0.1167, 0.135, 0.7569], ["O", 0.7947, 0.0053, 0.6024], ["Sr", 0.6868, 0.7485, 0.8873], ["Sr", 0.5011, 0.9544, 0.8794], ["In", 0.0542, 0.8218, 0.6243], ["Sr", 0.3028, 0.3234, 0.5792], ["Sr", 0.8356, 0.0159, 0.7491], ["Sr", 0.7446, 0.8055, 0.6339], ["O", 0.438, 0.392, 0.6278], ["O", 0.6508, 0.1674, 0.9141], ["In", 0.3345, 0.1836, 0.7704], ["N", 0.4641, 0.4243, 0.7664], ["Sr", 0.1317, 0.5672, 0.5709], ["Sr", 0.5875, 0.7624, 0.7013], ["O", 0.809, 0.0049, 0.892], ["O", 0.5303, 0.8483, 0.839], ["N", 0.2084, 0.5025, 0.7994], ["Sr", 0.7782, 0.2334, 0.6912], ["O", 0.8575, 0.1888, 0.9674], ["N", 0.3528, 0.0263, 0.7481], ["Sr", 0.6603, 0.0904, 0.6278], ["O", 0.8381, 0.6664, 0.9103], ["O", 0.3409, 0.5991, 0.729], ["Sr", 0.5997, 0.802, 0.5742], ["O", 0.861, 0.8743, 0.7152], ["O", 0.4722, 0.7422, 0.9119], ["N", 0.7535, 0.1853, 0.7725], ["Sr", 0.8365, 0.2464, 0.8813], ["O", 0.4827, 0.868, 0.6081], ["In", 0.3568, 0.4201, 0.8034], ["O", 0.5283, 0.5127, 0.8301], ["Sr", 0.6664, 0.4165, 0.6477], ["O", 0.8675, 0.1493, 0.6573], ["Sr", 0.8572, 0.4004, 0.9405], ["Sr", 0.4618, 0.1481, 0.9423], ["Sr", 0.3443, 0.9686, 0.5778], ["O", 0.2697, 0.3032, 0.6797], ["N", 0.6685, 0.999, 0.5375], ["Sr", 0.1151, 0.2955, 0.9508], ["Sr", 0.0469, 0.877, 0.7443], ["O", 0.2363, 0.7819, 0.8731], ["In", 0.4124, 0.4964, 0.6589], ["Sr", 0.02, 0.1189, 0.6217], ["O", 0.5066, 0.9864, 0.9674], ["Sr", 0.0311, 0.8438, 0.9411], ["O", 0.606, 0.9967, 0.718], ["O", 0.0076, 0.3012, 0.718], ["O", 0.4387, 0.5119, 0.9699], ["N", 0.1419, 0.8052, 0.5526], ["N", 0.2715, 0.1824, 0.8096], ["Sr", 0.6943, 0.7668, 0.8223], ["In", 0.4825, 0.6356, 0.7615], ["Sr", 0.3842, 0.7272, 0.9536], ["Sr", 0.7113, 0.4716, 0.577], ["Sr", 0.9712, 0.6648, 0.8719], ["O", 0.3556, 0.1688, 0.5516], ["O", 0.5056, 0.5048, 0.5521], ["O", 0.145, 0.3432, 0.5487], ["Sr", 0.2581, 0.3416, 0.7257], ["Sr", 0.4704, 0.2764, 0.8444], ["In", 0.3237, 0.7317, 0.6324], ["O", 0.7425, 0.3315, 0.6121], ["In", 0.0565, 0.3558, 0.8254], ["O", 0.154, 0.7696, 0.7101], ["In", 0.5715, 0.0944, 0.7519], ["N", 0.0237, 0.9275, 0.6562], ["O", 0.6427, 0.6169, 0.67], ["Sr", 0.1383, 0.5486, 0.6935], ["N", 0.3662, 0.7049, 0.5505], ["Sr", 0.9188, 0.7158, 0.6865], ["O", 0.8554, 0.6808, 0.9686], ["O", 0.2035, 0.0405, 0.6059], ["In", 0.0391, 0.0491, 0.7998], ["Sr", 0.7739, 0.5812, 0.7772], ["O", 0.0585, 0.4991, 0.9698], ["O", 0.0884, 0.3411, 0.601], ["Sr", 0.2323, 0.5634, 0.8898], ["Sr", 0.0007, 0.0388, 0.8653], ["O", 0.9705, 0.9992, 0.5485], ["Sr", 0.246, 0.7405, 0.7501], ["N", 0.8789, 0.8492, 0.784], ["N", 0.831, 0.3749, 0.5422], ["Sr", 0.7153, 0.0086, 0.9356], ["O", 0.6534, 0.8161, 0.967], ["N", 0.1351, 0.6834, 0.6148], ["O", 0.0413, 0.3818, 0.9138], ["N", 0.641, 0.3523, 0.9649], ["Sr", 0.6827, 0.0846, 0.8177], ["Sr", 0.9005, 0.187, 0.5688], ["Sr", 0.6467, 0.5746, 0.9447], ["Sr", 0.2795, 0.7191, 0.8305], ["O", 0.1928, 0.8203, 0.9682], ["O", 0.0444, 0.4802, 0.8547], ["Sr", 0.0052, 0.0951, 0.6862], ["In", 0.9762, 0.8297, 0.5692], ["N", 0.0761, 0.0547, 0.9681], ["Sr", 0.9772, 0.4265, 0.6306], ["N", 0.3797, 0.6748, 0.6665]]}, "definitions": "The barrier for holes is the channel's valence edge less the insulator's, and that for electrons is the insulator's conduction edge less the channel's. By our own rule, the glass's valence edge passes over one filled level for every 20 anions, which in oxides usually puts it 0.2 to 0.7 eV under the highest, and with nitrogen can put it further. Its conduction edge passes over up to as many empty levels that are spread over fewer than ten atoms.", "notes_on_the_results": {"why_null": "Most of this design's stacks have no gap, so charge can cross their interfaces and pin the line-up. The mean barriers are left null, as are those of each stack with no gap."}, "run_times": ["r²SCAN and HSE06 on the channel's crystal (8 atoms): 8 s on 16 vCPUs (Intel Xeon).", "melt, quench and vibrations of the glass with PET-MAD, 6 runs (106 atoms): 1,932 to 2,002 s each on 4 vCPUs (AMD EPYC).", "r²SCAN relaxation of the glass in the DFT code, 4 runs (106 atoms): 454 to 1,324 s each on 16 vCPUs (Intel Xeon).", "levels of the glass in the DFT code, once with HSE06 and twice with dielectric-dependent PBE0, 4 runs (106 atoms): 477 to 804 s each on 16 vCPUs (Intel Xeon).", "r²SCAN relaxation of the glass in the DFT code, with no result, 2 runs: 532 to 666 s each on 16 vCPUs (Intel Xeon).", "melt and quench of the insulator on the channel with PET-MAD, 10 runs (278 atoms): 475 to 4,343 s each on 16 vCPUs (AMD EPYC, Intel Xeon).", "r²SCAN relaxation of the stack in the DFT code, 10 runs (374 atoms): 410 to 1,245 s each on 16 vCPUs (Intel Xeon)."]}